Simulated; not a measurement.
{"formula": "Pb5V3O12Cl", "space_group": "P6_3/m", "property": "refractive index and optical absorption", "method": {"name": "r²SCAN by independent particles, moved to HSE06's gap, without excitons, local fields, phonons or spin–orbit coupling", "program": "dft", "known_error": "In our tests on 54 crystals with direct gaps over 1.2 eV, it missed the refractive index measured below the gap by 3% on average, while Abbe numbers were about a quarter too high, and absorption near the edge was often only half the measured."}, "notes": ["If p, d or f levels of Pb form a band edge, spin–orbit coupling mixes them, which can brighten a weak or forbidden transition, though not one that parity forbids, and can shrink the spread between polarisations.", "The onsets share the error of HSE06's gap. In our tests on 25 oxides of early transition metals to which it gave 2 to 4 eV, HSE06 missed the measured gap, mostly an edge of absorption, by 0.4 eV on average, and was usually too wide.", "In our tests on five halides of Tl or Pb, HSE06's gap with the coupling was 0.4 to 1.0 eV narrower than the measured one.", "Coordinates of k are in the reciprocal axes of the conventional cell.", "The remaining notes are on the crystal's structure and ground state.", "In our tests on thirteen oxides of pentavalent V, the gap in r²SCAN was from 13% narrower than the measured one to 30% wider, and more often wider.", "With spin–orbit coupling a gap in r²SCAN is usually too narrow, so it needn't be nearer the real one than the gap without."], "caution": "Some of these results are doubtful; see the notes after them.", "structure": {"cell": {"a": 10.443, "c": 7.264}, "sites": [["Pb", "4f", "1/3", "2/3", 0.0091], ["Pb", "6h", 0.2613, 0.0256, 0.25], ["V", "6h", 0.4132, 0.3858, 0.25], ["O", "6h", 0.1602, 0.656, 0.25], ["O", "6h", 0.5176, 0.1224, 0.25], ["O", "12i", 0.0877, 0.3591, 0.5634], ["Cl", "2b", 0, 0, 0]], "relaxed_in": "r²SCAN", "starting_structure": "a measured one from the Crystallography Open Database"}, "values": {"refractive_index_at_long_wavelengths": 2.21, "electronic_permittivity": 4.87, "refractive_index_at_589_nm": 2.29, "refractive_index_at_589_nm_by_polarisation": {"across c": 2.29, "along c": 2.27}, "birefringence_at_long_wavelengths": 0.013, "birefringence_at_589_nm": 0.022, "abbe_number": 21, "onset_of_direct_absorption_at_1_per_μm_eV": 4.16, "onset_above_band_gap_eV": 0.27, "onset_of_direct_absorption_at_10_per_μm_eV": 4.24, "direct_absorption_at_589_nm_per_μm": 0, "efficiency_of_an_ideal_solar_cell_0.5_μm_thick_by_direct_absorption_percent": 0.0}, "measured": ["Measured: refractive index 2.34 (vanadinite, at 589 nm, mean index).", "Measured: refractive index 2.416 (apatite, at 589 nm, in the basal plane).", "Measured: refractive index 2.35 (apatite, at 589 nm, along c).", "Measured: refractive index 2.42 (vanadinite, at 589 nm, single listed index of anisotropic mineral).", "Measured: refractive index 2.35 (vanadinite, at 589 nm, in the basal plane).", "Measured: size of the birefringence 0.066 (vanadinite, at 589 nm).", "Measured: size of the birefringence 0.066 (vanadinite, at 589 nm, uniaxial negative)."], "ground_state": {"method": "r²SCAN", "program": "dft", "energy_above_hull_meV_per_atom": 0, "magnetic_order": "none"}, "notes_on_the_results": {"notes": ["Every transition is moved up by 0.90 eV, which makes the least direct gap 4.12 eV, as in HSE06. The band gap in HSE06 is 3.89 eV, and without phonons nothing is absorbed between the two.", "The transition across r²SCAN's least direct gap, at a point near k = (0, 0, 0.28), is forbidden or nearly so: its Kane energy 2|p|²/m is under 0.01 eV. The first transition at that point whose mean Kane energy is 1 eV or more lies 0.08 eV higher.", "Some polarisation reaches 1 per μm at 4.16 eV, and at 4.26 eV all of them do, a spread of 0.11 eV. By axis, it is first reached at 4.16 eV across c and 4.26 eV along c.", "Up to 11 eV, the mean ε₂, smoothed by 0.1 eV, has peaks of 8.7 at 7.4 eV and 9.1 at 8.3 eV.", "Spin–orbit coupling, which is left out, narrows the least direct gap by 0.22 eV, and may move the onsets by as much.", "The remaining notes are on the crystal's structure and ground state.", "The ground state's band edges weren't searched for again with spin–orbit coupling, so its gap with that may be too wide."]}, "run_times": {"this_property": ["HSE06 single point with band energies (42 atoms, 12 k-points, bands at 6 k-points): 84 s on 16 vCPUs (AMD EPYC).", "r²SCAN single point with independent-particle optics (42 atoms, 36 k-points, 357 bands, k·p interpolation between the k-points): 69 s on 16 vCPUs (AMD EPYC).", "r²SCAN single point with independent-particle optics (42 atoms, 36 k-points, 1 k-point for the optics, 100 empty bands): 28 s on 16 vCPUs (AMD EPYC).", "Together these used 48 vCPU-minutes."]}}